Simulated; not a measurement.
{"formula": "LaAu4Al8Si", "space_group": "I4/mmm", "property": "optical response and colour of a metal", "method": {"name": "r²SCAN", "program": "dft", "known_error": "In our tests on 21 metals, its reflectance near 633 nm missed the measured one by 4 percentage points in the median, but by 19 to 28 in copper, TiN and AuAl₂, and in an earlier test by 38 in VN."}, "notes": ["The spectrum is that of independent particles, without local fields or spin–orbit coupling. The free electrons' damping isn't calculated, but taken as 0.1 eV. The transitions between bands are smeared by 0.1 eV, and their lifetimes, which would smooth peaks and dips, are left out.", "A reflectance is a flat surface's at normal incidence, and the colour is that of its mirror reflection in daylight. They and ε are means over polarisations. The film is free-standing and has that mean ε, and the sunlight is AM1.5G. The sphere is far smaller than the wavelength, and a value for a range is a mean over photon energy. The dip is the lowest clear local minimum from 390 to 750 nm, and its place is only rough.", "r²SCAN puts the filled d bands of Au too high, so any transitions from them begin too low, in a true metal by some tenths of an eV. r²SCAN misplaces the f levels of La, so the transitions from or to them are unreliable.", "The lowest plasmon is taken as the first energy at which ε₁ rises through zero with an ε₂ under 2, or under 5 if that zero is sharp. The strongest peak of energy loss can lie far higher. Over 8 eV ε₁ often grazes zero, so the plasmon can be many eV wide, and another zero could have counted. Its energy hasn't been tested against measurement."], "structure": {"cell": {"a": 6.064, "c": 28.498}, "sites": [["La", "4d", 0, 0.5, 0.25], ["Au", "2a", 0, 0, 0], ["Au", "2b", 0, 0, 0.5], ["Au", "4e", 0, 0, 0.2059], ["Au", "8g", 0, 0.5, 0.1046], ["Al", "16m", 0.2495, 0.2495, 0.3447], ["Al", "16m", 0.2495, 0.2495, 0.4477], ["Si", "4e", 0, 0, 0.2931]], "relaxed_in": "r²SCAN", "starting_structure": "a guess, made by putting other elements into another crystal's structure, and relaxing or resizing it with learned potentials"}, "values": {"unscreened_plasma_energy_of_free_electrons_eV": 4.26, "least_unscreened_plasma_energy_over_polarisations_eV": 3.24, "polarisation_of_plasmon_and_onset": "across c", "lowest_plasmon_eV": 15.14, "interband_onset_eV": null, "reflectance_percent": {"450 nm": 47, "550 nm": 46, "633 nm": 44, "650 nm": 44}, "permittivity_at_633_nm": {"ε1": 3.2, "ε2": 13}, "dip_in_reflectance": {"wavelength_nm": 650, "reflectance_percent": 44}, "interband_ε2": {"0.5 eV": 81, "0.75 eV": 44, "1 eV": 21, "1.25 eV": 14, "1.5 eV": 12, "2 eV": 14, "3 eV": 16, "5 eV": 7.3}, "colour_CIELAB": {"L*": 73, "a*": -1, "b*": -1, "C*": 2}, "sunlight_absorbed_by_an_opaque_piece_percent": 42, "daylight_through_a_10_nm_film_percent": 29, "width_of_hyperbolic_range_eV": 0.0, "absorption_of_a_small_sphere_in_water_um2_per_um3": {"400 to 700 nm": 14, "700 to 1350 nm": 8.3}, "mean_interband_ε2_from_800_to_2500_nm": 30}, "ground_state": {"method": "r²SCAN", "program": "dft", "energy_above_hull_meV_per_atom": 0, "magnetic_order": "none"}, "notes_on_the_results": {"notes": ["The free electrons' plasma energy is 4.26 eV (4.7 across c and 3.2 along c). The plasmon is given for light polarised across c, where the crystal conducts best. That polarisation's ε₁ first rises through zero at 1.79 eV, but with an ε₂ of 13 that is too damped to count as a plasmon. The lowest zero that is sharp, or has little loss, is the plasmon at 15.14 eV.", "Up to 8 eV, the mean ε₂ of the transitions between bands has a local peak of 18 at 3.4 eV. For light polarised across c, the ε₂ of the transitions between bands is already over 1 at 0.3 eV, the lowest energy that is looked at, so no onset is given. A clear window, in which it stays under 1 just above the plasmon, is looked for only where the plasmon lies under 5 eV.", "At 633 nm, depending on the polarisation, it reflects 45% across c and 42% along c, a contrast of 3 points.", "The absorption of a small sphere of it in water has no strong, clear peak between 0.5 and 5 eV, but rises to 68 μm² per μm³ by 5 eV. The sphere's plasmon needs ε₁ near −3.5 and a small ε₂.", "From 3.35 eV to 3.52 eV, ε₁ is negative for one polarisation and positive for another, and that is the widest of several such stretches. But to count as hyperbolic it has to be larger in size than ε₂ in both, and no such range is 0.05 eV wide. Within that stretch it comes nearest at 3.42 eV, where ε is 1.1 + 16i across c and −1.6 + 20i along c."]}, "run_times": {"this_property": ["r²SCAN single point with independent-particle optics (28 atoms, 147 k-points, 293 bands, k·p interpolation between the k-points): 40 s on 16 vCPUs (AMD EPYC)."]}}